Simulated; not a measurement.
{"formula": "SnTe", "space_group": "Pnma", "property": "point defect", "of": {"defect": "Sn on Te's site"}, "method": {"name": "HSE06 supercell at one k-point, with the atoms held where r²SCAN+rVV10 left them after a search in PBEsol, and corrected for its size", "program": "VASP 6.6.1, with our DFT code for the band gap and the permittivities, and pydefect 0.10.1 for the correction", "known_error": "This sort of defect wasn't checked systematically, but donors' levels deeper than 0.1 eV were 0.3 eV from measured ones on average, and anion vacancies' 0.5 eV."}, "notes": ["Charges from +2 to −2 were calculated, in a supercell of 48 atoms whose images lie 9.5 Å apart. There, at one mean-value k-point, away from Γ, VASP relaxed 17 defect structures with PBEsol, and then, with r²SCAN+rVV10, the best at each charge that the defect held. A relaxation stops, often at its first step in the second functional, once it is predicted to gain under 4 meV more in the first or 8 meV in the second, and that gain is counted. One that runs out of steps may have up to 50 meV left. The size correction (after Kumagai and Oba) uses a static permittivity of 26 to 54 by axis.", "Only the nearest neighbours are listed, so longer bonds may be left out."], "caution": "Some of these results are doubtful; see the notes after them.", "values": {"host_band_gap_eV": 0.47, "stable_charges": null, "transition_levels": [{"charges": "+1/0", "above_valence_band_eV": null, "below_conduction_band_eV": null}, {"charges": "0/-1", "above_valence_band_eV": 0.35, "below_conduction_band_eV": 0.11}, {"charges": "-1/-2", "above_valence_band_eV": 0.39, "below_conduction_band_eV": 0.08}]}, "structure": {"cell": {"a": 12.256, "b": 4.429, "c": 4.748}, "sites": [["Sn", "4c", 0.12, 0.25, 0.0922], ["Te", "4c", 0.358, 0.25, 0.0112]], "relaxed_in": "r²SCAN+rVV10", "starting_structure": "a calculated one from the Open Quantum Materials Database"}, "ground_state": {"method": "r²SCAN+rVV10", "program": "our DFT code", "energy_above_hull_meV_per_atom": 13, "magnetic_order": "none"}, "notes_on_the_results": {"notes": ["VASP then ran HSE06 on five of the defect's structures and on the perfect cell, with the atoms held. Those are the states that were stable in r²SCAN or might become so, and the hybrid hasn't tested any other charge. The valence-band top is the perfect cell's highest level, moved by r²SCAN's step from its k-point to the true top, and the gap of 0.5 eV is HSE06's by our DFT code. These values leave out spin–orbit coupling, which narrows the ground state's gap by 0.08 eV.", "A carrier is widely spread in the hybrid. In so small a cell its exchange with itself and the size correction then make its level too deep, so that isn't settled.", "As the Fermi level rises through the gap, the defect's charge seems to go from +1 to 0, then −1, then −2. (+1/0) isn't settled, and came out 0.02 eV above the valence-band top and 0.45 eV below the conduction-band bottom. (0/−1) lies 0.35 eV above the valence-band top and 0.11 eV below the conduction-band bottom. (−1/−2) lies 0.39 eV above the valence-band top and 0.08 eV below the conduction-band bottom.", "Counting from the valence-band top, the study from r²SCAN+rVV10's energies, in the same gap, has (0/−1) at 0.25 eV; (−1/−2) at 0.35 eV.", "At a charge of −2, it has 6 Sn at 2.90 to 3.34 Å, where Te had 5 Sn at 2.94 to 3.55 Å. At a charge of −1, with one unpaired electron and 45% of the atoms' spin on two Sn, it has 5 Sn at 2.92 to 3.27 Å, where Te had 5 Sn at 2.94 to 3.55 Å. At a charge of 0, it has 4 Sn at 2.92 to 3.46 Å and 1 Te at 3.19 Å, where Te had 5 Sn at 2.94 to 3.55 Å (of which 1 Sn is now 3.81 Å away), and lies 0.4 Å off the site, and one Sn atom has moved 0.7 Å off its site. At a charge of +1, with one unpaired electron and 54% of the atoms' spin on two Sn, it has 4 Sn at 2.94 to 3.51 Å and 1 Te at 3.09 Å, where Te had 5 Sn at 2.94 to 3.55 Å (of which 1 Sn is now 4.08 Å away), and lies 0.5 Å off the site, and one Sn atom has moved 0.9 Å off its site.", "At a charge of +1 a carrier has a wide orbital, which in so small a cell gains up to 0.08 eV too much by exchange with itself, so it may be bound that much less.", "That near the conduction-band bottom, and at so high a charge, (−1/−2) may not lie in the gap at all, given the error of the correction for the cell's size.", "The charge −1 is stable by only 0.02 eV, which is within this method's error, so it may not be stable at all.", "The remaining notes are on the crystal's structure and ground state.", "The crystal lies 13 meV per atom above another structure of this formula, a measured one (COD 4031692) in space group Fm-3m.", "In r²SCAN+rVV10, a gap as narrow as this crystal's is often half the real one, or less."]}, "run_times": {"this_property": ["Our DFT code, r²SCAN single point, 2 runs (8 atoms): 8 s (40 k-points) and 15 s (168 k-points) on 4 vCPUs (AMD EPYC).", "Our DFT code, r²SCAN single point with band energies (8 atoms, 100 k-points, bands at 121 k-points): 8 s on 16 vCPUs (AMD EPYC).", "Our DFT code, r²SCAN single point with band energies, 4 runs (8 atoms): from 10 s (72 k-points, bands at 4 k-points) to 14 s (100 k-points, bands at 10 k-points) on 4 vCPUs, summing to 48 s.", "Our DFT code, HSE06 single point with band energies (8 atoms, 72 k-points, bands at 8 k-points): 3.0 min on 16 vCPUs (AMD EPYC).", "Our DFT code, r²SCAN DFPT Γ-point phonons, permittivity and Born charges with their ground state (8 atoms, 168 k-points, further k-points of its own for the field's response): 1.7 min on 16 vCPUs (AMD EPYC).", "pydefect, finite-size charge corrections, 22 runs: 2 to 5 s each on 4 vCPUs, summing to 57 s.", "Its runs, timed or not, include those on the perfect crystal, and the semilocal search for the defect's structures."]}}